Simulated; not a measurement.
{"formula": "Ag8GeS6", "space_group": "Pna2_1", "property": "self-trapping of a carrier as a small polaron", "of": {"carrier": "hole"}, "method": {"name": "r²SCAN supercell at one k-point, searched from several distortions in PBEsol, with the carrier's self-interaction avoided by taking its energy from an orbital of the distorted, neutral cell and its forces from a run with a twentieth of it", "program": "VASP 6.6.1, with our DFT code for the permittivities", "known_error": "In 34 cases in oxides and halides, of which only three were free holes, it agreed with measurement on whether a carrier traps itself."}, "notes": ["Only a few of the crystal's bonds and sites were distorted, so a trap elsewhere isn't ruled out.", "The remaining notes are on the crystal's structure and ground state.", "r²SCAN puts Cu's and Ag's filled d levels too high, so such a compound's gap is typically 0.6 to 1.1 eV too narrow, and can close."], "structure": {"cell": {"a": 15.187, "b": 7.489, "c": 10.618}, "sites": [["Ag", "4a", 0.0137, 0.0175, 0], ["Ag", "4a", 0.059, 0.2337, 0.2236], ["Ag", "4a", 0.0683, 0.5725, 0.9048], ["Ag", "4a", 0.0911, 0.6064, 0.5825], ["Ag", "4a", 0.1324, 0.2698, 0.7582], ["Ag", "4a", 0.2234, 0.0057, 0.9714], ["Ag", "4a", 0.2305, 0.8765, 0.5755], ["Ag", "4a", 0.2407, 0.6353, 0.7945], ["Ge", "4a", 0.1234, 0.7317, 0.2372], ["S", "4a", 0.004, 0.7274, 0.1164], ["S", "4a", 0.1139, 0.8259, 0.7549], ["S", "4a", 0.1204, 0.2709, -0.0056], ["S", "4a", 0.1217, 0.4942, 0.3631], ["S", "4a", 0.1276, 0.9727, 0.3612], ["S", "4a", 0.2402, 0.7286, 0.1125]], "relaxed_in": "r²SCAN", "starting_structure": "a measured one from the Crystallography Open Database"}, "values": {"trapping_energy_eV": 0.0}, "ground_state": {"method": "r²SCAN", "program": "our DFT code", "energy_above_hull_meV_per_atom": 0, "magnetic_order": "none"}, "notes_on_the_results": {"notes": ["The supercell has 120 atoms, and its images lie 13.0 Å apart. In that cell, at one mean-value k-point, away from Γ, VASP relaxed seven starting distortions with PBEsol, in which none bound the hole, and then the likeliest of them with r²SCAN. In r²SCAN, at that k-point, the undistorted cell's highest filled orbital is 62% on Ag and 37% on S, counting only what lies within spheres about the atoms.", "No self-trapped hole was found. From the likeliest starting structure it spread too far to count as localised in both functionals, even when the forces that it exerts on the atoms were artificially increased. So the trapping energy is given as 0. A large polaron, wider than the cell, isn't ruled out.", "A starting distortion around a single atom was calculated for Ag and S, and for no other element. A lower state may have been missed, since the starting structures covered two of the eight sites of Ag and two of the six sites of S."]}, "run_times": {"this_property": ["Our DFT code, r²SCAN single point (60 atoms, 12 k-points): 22 s on 16 vCPUs (AMD EPYC).", "Our DFT code, r²SCAN DFPT Γ-point phonons, permittivity and Born charges with their ground state (60 atoms, 24 k-points, 90-point k-mesh for the density and further k-points of its own for the field's response): 20 min on 32 vCPUs (AMD EPYC).", "pydefect, finite-size charge corrections, 2 runs: 3 s each on 4 vCPUs (AMD EPYC)."]}}